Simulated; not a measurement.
{"formula": "ZnZrF6", "space_group": "Fm-3m", "property": "electronic permittivity and Born charges", "method": {"name": "HSE06 perturbation theory, with the ions held, on the structure from r²SCAN", "program": "dft", "known_error": "In our tests of HSE06 on 19 crystals without moments, the electronic permittivity was typically 2% from the measured one, and at worst 35% too low."}, "notes": ["The indices and the reflectance, at normal incidence, hold well below the gap and above the vibrations, and the polarisability is by Clausius and Mossotti's relation.", "Tensors have x along a and y in the plane of a and b, and a Born tensor is that of the atom at its site's listed position, with a row for each direction of the field.", "The remaining notes are on the crystal's structure and ground state.", "The gap of a halide in r²SCAN is typically 25 to 35% too narrow, by our tests."], "caution": "Some of these results are doubtful; see the notes after them.", "values": {"electronic_permittivity": 2.02, "refractive_index": 1.42, "principal_refractive_indices": [1.423, 1.423, 1.423], "birefringence": 0.0, "reflectance_below_the_gap": 0.03, "electronic_polarisability_Å3_per_formula_unit": 7.94, "electronic_permittivity_tensor": [[2.02, 0, 0], [0, 2.02, 0], [0, 0, 2.02]], "born_charges_e": [{"site": "Zn", "mean": 2.59}, {"site": "Zr", "mean": 4.67}, {"site": "F", "mean": -1.21, "tensor": [[-2.34, 0, 0], [0, -0.64, 0], [0, 0, -0.64]]}]}, "structure": {"cell": {"a": 8.054}, "sites": [["Zn", "4a", 0, 0, 0], ["Zr", "4b", 0.5, 0.5, 0.5], ["F", "24e", 0.2502, 0, 0]], "relaxed_in": "r²SCAN", "starting_structure": "a calculated one from the Materials Project"}, "ground_state": {"method": "r²SCAN", "program": "dft", "energy_above_hull_meV_per_atom": 19, "magnetic_order": "none"}, "notes_on_the_results": {"notes": ["The structure's stability wasn't tested in HSE06. In r²SCAN a vibration at Γ is imaginary, at 31i cm⁻¹."]}, "run_times": {"this_property": ["HSE06 single point (8 atoms, 3×3×3 k-mesh): 5 s on 16 vCPUs (AMD EPYC).", "HSE06 DFPT permittivity and Born charges with their ground state (8 atoms, 3×3×3 k-mesh, further k-points of its own for the field's response): 21 s on 16 vCPUs (AMD EPYC).", "Together these used 6.9 vCPU-minutes."]}}